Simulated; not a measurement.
{"conductor": "W2N (fcc metal with ordered N in half of its octahedral holes)", "space_group": "I4_1/amd (141)", "shape": "a free-standing (101) film with both faces ending in W that, as cut, lies 0.94 Å above the next layer, of N and W", "atoms_in_the_bare_cut's_repeat": "W4N2", "nominal_thickness_nm_at_r²SCAN's_lattice": 0.38, "series": ["The (101) films of W2N (fcc metal with ordered N in half of its octahedral holes) with both faces ending in W that, as cut, lies 0.94 Å above the next layer, of N and W"], "about": "The ballistic conductance counts the channels that are open along the current, with the atoms at rest. It's the most that this perfect periodic structure could pass, with ideal contacts, and isn't a resistivity: a real line conducts far less once it's longer than a mean free path, and roughness can scatter its surface's states most.", "method": "Plane-wave PAW DFT in VASP, in r²SCAN, PBEsol, RPBE and PBEsol+SOC, at 450 eV, with the datasets N and W_sv, about 15 Å of vacuum and no dipole correction. The structure is r²SCAN's, and in PBEsol and RPBE it's scaled evenly to that method's own bulk volume, without being relaxed again. PBEsol+SOC adds spin–orbit coupling to PBEsol's converged potential, without further self-consistency. The self-consistent run, which gives the work function, has a Gaussian smearing of 0.06 eV, and k-points that span 60 Å or more. In its fixed potential we took the bands and their slopes at 1012 k-points in r²SCAN, on a mesh that is 3 times as fine near the Fermi level. Our own script then continued each level linearly across its cell of that mesh, found the chemical potential at 300 K, and averaged the number of open channels over the electrons' energies. The bulk's values are calculated likewise, along the same direction. The nominal thickness is that of a layer that holds the conductor's atoms at the bulk's mean volume for an atom. The excess energy is at 0 K, over as much of the bulk crystal as its atoms make. 1 fΩ m² is 10⁻¹⁵ Ω m², and one quantum is 77.5 µS.", "structure_found_by": "It's a flat cut through the crystal. It keeps r²SCAN's bulk lattice along its plane, in the shortest repeat. PBEsol relaxed all its atoms, both as cut and from a shaken start with no symmetry. The shaken one ended no lower, to within 4 meV, so r²SCAN then relaxed the other. Longer repeats and other packings weren't searched, so it needn't be the lowest form, and a real film might reconstruct or break up. r²SCAN's relaxation has 0.1 eV of smearing, and k-points that span 40 Å or more. With those it also tried a start with parallel moments and one with mixed signs. No moment of 0.1 μB stayed that lowers the cell by 3 meV, so the final runs start with no spin.", "tests": "Our sums gave free electrons' exact conductance within 1% in one, two and three dimensions, but they can miscount at a node or a small gap, usually upwards, unless the mesh there is very fine. Several metals' bulk conductances are within about 1% of those that a second code, our DFT code, gave by another method, and CoSi's and CuAl2's within 3%. A finer mesh moved most tested bulks' by at most about 1%. In seven films, of Cu, Ru, Mo, NiAl, MoP, CoSi and NbAs, a cutoff of 600 eV, 5 Å more vacuum, denser k-points or a finer mesh for the bands moved r²SCAN's conductance by at most 1.1%, its excess energy by 0.4% and its work function by 0.03 eV (0.7%). ", "lab_check": "The conductance hasn't been checked against measurements. The work functions missed our check, on 24 clean faces of ten elements, in films of 1.5 nm or more, against Derry, Kern and Worth's recommended values (as arXiv:1902.07811 quotes them). On average r²SCAN's were 0.28 eV (5.9%) off, PBEsol's 0.20 eV (4.2%) and RPBE's 0.41 eV (8.7%), mostly too low, where our mark was 5%. Their changes between faces were 38 to 43% off, against a mark of 35%, though about 89% had the right sign.", "results": {"r²SCAN": {"ballistic_conductance_along": {"[010]": {"in_quanta_of_2e2_over_h_per_nm_of_width": 3.2, "per_area_of_the_cross_section_per_fOhm_m2": 0.658, "the_bulk's_per_fOhm_m2": 0.879, "over_the_bulk's": 0.749, "quanta_with_the_chemical_potential_shifted_by_eV": {"-0.2": 3.03, "-0.1": 2.83, "+0.1": 3.19, "+0.2": 3.26}, "conductivity_over_the_bulk's_if_all_states_had_one_lifetime": 0.334}, "[1-1-1]": {"in_quanta_of_2e2_over_h_per_nm_of_width": 4.95, "per_area_of_the_cross_section_per_fOhm_m2": 1.02, "the_bulk's_per_fOhm_m2": 0.817, "over_the_bulk's": 1.25, "quanta_with_the_chemical_potential_shifted_by_eV": {"-0.2": 4.84, "-0.1": 4.81, "+0.1": 4.71, "+0.2": 4.79}, "conductivity_over_the_bulk's_if_all_states_had_one_lifetime": 0.857}}, "density_of_states_at_the_chemical_potential_per_eV_and_atom_of_the_conductor": 0.899, "the_bulk's_density_of_states": 0.504, "work_function_eV": 4.26, "excess_energy_eV_per_atom": 1.323, "excess_energy_per_nominal_surface_J_m2": 3.31}, "PBEsol": {"lengths_scaled_by": 0.9955, "ballistic_conductance_along": {"[010]": {"in_quanta_of_2e2_over_h_per_nm_of_width": 3.55, "per_area_of_the_cross_section_per_fOhm_m2": 0.733, "the_bulk's_per_fOhm_m2": 0.917, "over_the_bulk's": 0.799, "quanta_with_the_chemical_potential_shifted_by_eV": {"-0.2": 3.22, "-0.1": 3.03, "+0.1": 3.57, "+0.2": 3.51}, "conductivity_over_the_bulk's_if_all_states_had_one_lifetime": 0.371}, "[1-1-1]": {"in_quanta_of_2e2_over_h_per_nm_of_width": 5.29, "per_area_of_the_cross_section_per_fOhm_m2": 1.09, "the_bulk's_per_fOhm_m2": 0.842, "over_the_bulk's": 1.3, "quanta_with_the_chemical_potential_shifted_by_eV": {"-0.2": 5.08, "-0.1": 4.96, "+0.1": 5.04, "+0.2": 4.93}, "conductivity_over_the_bulk's_if_all_states_had_one_lifetime": 0.915}}, "density_of_states_at_the_chemical_potential_per_eV_and_atom_of_the_conductor": 0.913, "the_bulk's_density_of_states": 0.529, "work_function_eV": 4.3, "excess_energy_eV_per_atom": 1.366, "excess_energy_per_nominal_surface_J_m2": 3.44}, "RPBE": {"lengths_scaled_by": 1.0084, "ballistic_conductance_along": {"[010]": {"in_quanta_of_2e2_over_h_per_nm_of_width": 3.47, "per_area_of_the_cross_section_per_fOhm_m2": 0.708, "the_bulk's_per_fOhm_m2": 0.883, "over_the_bulk's": 0.802, "quanta_with_the_chemical_potential_shifted_by_eV": {"-0.2": 3.19, "-0.1": 2.97, "+0.1": 3.45, "+0.2": 3.37}, "conductivity_over_the_bulk's_if_all_states_had_one_lifetime": 0.369}, "[1-1-1]": {"in_quanta_of_2e2_over_h_per_nm_of_width": 5.2, "per_area_of_the_cross_section_per_fOhm_m2": 1.06, "the_bulk's_per_fOhm_m2": 0.817, "over_the_bulk's": 1.3, "quanta_with_the_chemical_potential_shifted_by_eV": {"-0.2": 4.9, "-0.1": 5.0, "+0.1": 4.88, "+0.2": 4.81}, "conductivity_over_the_bulk's_if_all_states_had_one_lifetime": 0.896}}, "density_of_states_at_the_chemical_potential_per_eV_and_atom_of_the_conductor": 0.973, "the_bulk's_density_of_states": 0.553, "work_function_eV": 4.07, "excess_energy_eV_per_atom": 1.159, "excess_energy_per_nominal_surface_J_m2": 2.85}, "PBEsol+SOC": {"lengths_scaled_by": 0.9955, "ballistic_conductance_along": {"[010]": {"in_quanta_of_2e2_over_h_per_nm_of_width": 3.33, "per_area_of_the_cross_section_per_fOhm_m2": 0.688, "the_bulk's_per_fOhm_m2": 0.89, "over_the_bulk's": 0.773, "quanta_with_the_chemical_potential_shifted_by_eV": {"-0.2": 2.73, "-0.1": 2.64, "+0.1": 3.47, "+0.2": 3.33}, "conductivity_over_the_bulk's_if_all_states_had_one_lifetime": 0.342}, "[1-1-1]": {"in_quanta_of_2e2_over_h_per_nm_of_width": 5.01, "per_area_of_the_cross_section_per_fOhm_m2": 1.03, "the_bulk's_per_fOhm_m2": 0.808, "over_the_bulk's": 1.28, "quanta_with_the_chemical_potential_shifted_by_eV": {"-0.2": 4.08, "-0.1": 4.26, "+0.1": 4.94, "+0.2": 5.01}, "conductivity_over_the_bulk's_if_all_states_had_one_lifetime": 0.927}}, "density_of_states_at_the_chemical_potential_per_eV_and_atom_of_the_conductor": 0.954, "the_bulk's_density_of_states": 0.569}}, "agreement_on_the_conductance_per_area": {"[010]": {"range_across_methods_as_percent_of_their_mean": 11, "it_is": "below the bulk's in every method"}, "[1-1-1]": {"range_across_methods_as_percent_of_their_mean": 7, "it_is": "above the bulk's in every method"}}, "inside_the_film": {"about": "In r²SCAN. The shares of the conductance along [010] weigh each state by its projections on the atoms' spheres, which favour d orbitals.", "layers": 6, "spacings_of_the_top_layers_in_the_bulk_and_here_A": [[0.942, 0.686], [0.07, -0.292], [0.942, 1.488]], "percent_of_the_conductance_by_layer_from_the_top": [["W", 24.9], ["W", 20.4], ["N", 4.6], ["N", 4.6], ["W", 20.4], ["W", 24.9]]}, "structure_in_r²SCAN": {"repeat_A": [[4.2964, 0.0, 0.0], [2.1482, 4.4786, 0.0]], "currents'_directions": {"[010]": [1.0, 0.0, 0.0], "[1-1-1]": [0.432, 0.902, 0.0]}, "atoms_A": [["W", 2.148, 2.647, 7.861], ["W", 2.148, -0.063, 8.548], ["N", 4.296, 0.153, 8.256], ["N", 2.148, 1.571, 9.744], ["W", 4.296, 1.787, 9.452], ["W", 0.0, -0.923, 10.139]]}, "run_times": ["r²SCAN relaxation of a bulk crystal, in VASP, 2 runs (6 atoms): 112 to 322 s each on 16 vCPUs (AMD EPYC).", "r²SCAN bands of a bulk crystal, in VASP (6 atoms): 611 s on 32 vCPUs (AMD EPYC).", "PBEsol relaxation of a bulk crystal, in VASP, 2 runs (6 atoms): 56 to 221 s each on 16 vCPUs (AMD EPYC).", "PBEsol bands of a bulk crystal, in VASP (6 atoms): 318 s on 32 vCPUs (AMD EPYC).", "RPBE relaxation of a bulk crystal, in VASP, 2 runs (6 atoms): 102 to 159 s each on 16 vCPUs (AMD EPYC).", "RPBE bands of a bulk crystal, in VASP (6 atoms): 230 s on 32 vCPUs (AMD EPYC).", "PBEsol bands with spin–orbit coupling of a bulk crystal, in VASP (6 atoms): 969 s on 32 vCPUs (AMD EPYC).", "PBEsol relaxation of a film, in VASP, 2 runs (6 atoms): 445 to 629 s each on 16 vCPUs (AMD EPYC).", "r²SCAN relaxation of a film, in VASP (6 atoms): 284 s on 16 vCPUs (AMD EPYC).", "r²SCAN single point of a film, in VASP, 2 runs (6 atoms): 335 to 395 s each on 16 vCPUs (AMD EPYC, Intel Xeon).", "r²SCAN bands of a film, in VASP (6 atoms): 2,987 s on 16 vCPUs (Intel Xeon).", "r²SCAN single point of a bulk crystal, in VASP (6 atoms): 664 s on 16 vCPUs (AMD EPYC).", "PBEsol bands of a film, in VASP (6 atoms): 1,496 s on 16 vCPUs (Intel Xeon).", "PBEsol single point of a bulk crystal, in VASP (6 atoms): 293 s on 16 vCPUs (AMD EPYC).", "RPBE bands of a film, in VASP (6 atoms): 1,152 s on 16 vCPUs (AMD EPYC).", "RPBE single point of a bulk crystal, in VASP (6 atoms): 527 s on 16 vCPUs (AMD EPYC).", "PBEsol bands with spin–orbit coupling of a film, in VASP (6 atoms): 8,240 s on 16 vCPUs (AMD EPYC)."]}